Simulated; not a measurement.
{"formula": "YIrIn4Ga", "space_group": "P4/mmm", "property": "Mössbauer parameters", "of": {"nucleus": "193Ir"}, "method": {"name": "r²SCAN", "program": "dft", "known_error": "These runs use's own PAW data, which differ from the ground state's."}, "notes": ["Spin–orbit coupling is left out, which can move the gradients at and beside Ir and In. In our tests it moved some heavy elements' by next to nothing, and Bi's in Bi₂Se₃ by over half."], "values": {"sites": {"Ir": {"isomer_shift_mm_per_s": -0.67, "quadrupole_splitting_mm_per_s": 0.78, "Vzz_1e21_V_per_m2": 5.09, "asymmetry": 0, "Vzz_axis": "along c"}}}, "structure": {"cell": {"a": 4.579, "c": 7.37}, "sites": [["Y", "1a", 0, 0, 0], ["Ir", "1b", 0, 0, 0.5], ["In", "4i", 0, 0.5, 0.2966], ["Ga", "1c", 0.5, 0.5, 0]], "relaxed_in": "r²SCAN", "starting_structure": "a calculated one from the Open Quantum Materials Database"}, "ground_state": {"method": "r²SCAN", "program": "dft", "energy_above_hull_meV_per_atom": 58, "magnetic_order": "none"}, "notes_on_the_results": {"notes": ["The parameters are for atoms at rest. Velocities are for the γ ray of 73 keV. The splitting has the sign of eQVzz, for the ground level's tabulated quadrupole moment Q of +751 mb (Stone, IAEA, INDC(NDS)-0833, 2021).", "By Löwdin's projections in the DFT code, Ir's d orbitals hold 8.24 electrons, and dxy + dx²−y² − (dxz + dyz)/2 − dz² is +0.01, with z along the axis of Vzz. These counts move charge from anions to cations, so they compare only between sites with like neighbours, and to about 0.03 electron. A positive imbalance makes Vzz more positive, but uneven p orbitals, which aren't counted, often outweigh it.", "The isomer shift is against Ir metal, from the density at the nucleus by a straight line that is fitted to the measured shifts of 7 sites. So few sites make the known error itself unsure, and five of them are complex ions, which we calculated in salts of our own choice."]}, "run_times": {"this_property": ["r²SCAN single point with electric field gradients (7 atoms, 2,592 k-points): 74 s on 4 vCPUs (Intel Xeon).", "r²SCAN single point with electric field gradients on a coarser k-mesh as a check (7 atoms, 1,210 k-points): 17 s on 4 vCPUs (Intel Xeon).", "r²SCAN single point (7 atoms, 576 k-points): 18 s on 4 vCPUs (AMD EPYC).", "Together these used 7.3 vCPU-minutes."]}}